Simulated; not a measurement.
{"formula": "MnTi2S6", "space_group": "C2/m", "property": "orbital make-up of the electronic states", "method": {"name": "r²SCAN+rVV10, with Löwdin's projections of the states", "program": "our DFT code", "known_error": "In our tests on 61 crystals, our DFT code and VASP agreed within 0.05 eV on a centre and 1 point on a share nine times in ten, but another choice of orbitals often changes a share by 10 to 60% of itself, and typically moves a centre by 0.1 eV, or by 0.3 for an early metal's d and 0.7 for a metal's p."}, "notes": ["Our DFT code projects the states on free atoms' orbitals, made orthogonal by Löwdin's method, and our own script averages over energy, so counts and shares are approximate.", "A shell's centre is the mean energy of the middle 80% of its filled states, over all its element's atoms, and its marks are the means around their 10% and 90% points. Its count includes its share of the bonds, so a formally empty shell has one too.", "Energies are from the valence-band top, and states are counted down to −12 eV, or −17 for Ti 3d and S 3p. A shell may have gaps between its marks, so its centre is a mean and needn't be a level. Weight in a distant band can pull a mark far out, and the centre too.", "The shares of the highest filled and the lowest empty state are means over any states that are degenerate with them. Those within 0.3 eV can differ, since a flatter band nearby can outweigh that state.", "The rest of the states lies in shells that aren't named, such as most elements' outer s, or in no orbital, as between the atoms. Most metals' empty p shells aren't projected on, so their neighbours' counts and shares take in part of that weight.", "The remaining notes are on the crystal's structure and ground state.", "r²SCAN+rVV10 can choose the wrong magnetic order, or give one to a crystal that really has none."], "caution": "The crystal's structure or ground state is in some doubt; see the notes after the results.", "structure": {"cell": {"a": 15.184, "b": 3.392, "c": 7.105, "beta": 107.03}, "sites": [["Mn", "2a", 0, 0, 0], ["Ti", "4i", 0.3335, 0, 0.6687], ["S", "4i", 0.1615, 0, 0.0872], ["S", "4i", 0.1671, 0, 0.5748], ["S", "4i", 0.4999, 0, 0.771]], "relaxed_in": "r²SCAN+rVV10", "starting_structure": "a calculated one from the Alexandria database"}, "values": {"filled_shells": {"Mn 3d": {"electrons_per_atom": 5.3, "centre_eV": -3.75, "lower_mark_eV": -5.2, "upper_mark_eV": -2.1}, "Ti 3d": {"electrons_per_atom": 2.6, "centre_eV": null, "lower_mark_eV": null, "upper_mark_eV": -1.7}, "S 3p": {"electrons_per_atom": 4.5, "centre_eV": -3.13, "lower_mark_eV": -5.0, "upper_mark_eV": -1.3}}, "shares_within_0.3_eV_of_the_valence_band_top_percent": {"S 3p": 89, "Ti 3d": 7, "Mn 3d": 2, "the rest": 2}, "shares_within_0.3_eV_of_the_conduction_band_bottom_percent": {"Ti 3d": 60, "S 3p": 18, "Mn 3d": 17, "the rest": 5}, "shares_of_the_highest_filled_state_percent": {"S 3p": 98, "Ti 3d": 1, "the rest": 1}, "shares_of_the_lowest_empty_state_percent": {"Ti 3d": 70, "S 3p": 13, "Mn 3d": 11, "the rest": 6}}, "ground_state": {"method": "r²SCAN+rVV10", "program": "our DFT code", "energy_above_hull_meV_per_atom": 23, "magnetic_order": "antiferromagnetic"}, "repeats": [{"of": "the analysis of the shells", "report": ["Where the record gives no value, any figure that this repeat has for it isn't a value either.", "Our own script projected VASP's r²SCAN+rVV10 states of our DFT code's structure on free atoms' orbitals, made orthogonal by Löwdin's method, so counts and shares are approximate.", "Filled states per atom, of the shells that this analysis covers, with their centre, and in brackets their mean energies around the 10% and the 90% mark: Mn 3d, 5.3 electrons at −3.75 eV (−5.20 to −2.07); Ti 3d, 2.6 electrons at −3.39 eV (−8.50 to −1.67); S 3p, 4.5 electrons at −3.12 eV (−5.04 to −1.26).", "Energies are from the valence-band top, and states are counted down to −12 eV, or −17 for Ti 3d and S 3p. A shell may have gaps between its marks, and a little weight in a distant band can pull either one far out."]}, {"of": "the analysis of the band edges", "report": ["Where the record gives no value, any figure that this repeat has for it isn't a value either.", "Our own script projected VASP's r²SCAN+rVV10 states of our DFT code's structure on free atoms' orbitals, made orthogonal by Löwdin's method, so counts and shares are approximate.", "States within 0.3 eV of the valence-band top: 89% S 3p, 7% Ti 3d and 2% Mn 3d. The highest filled state itself is 98% S 3p.", "States within 0.3 eV of the conduction-band bottom: 60% Ti 3d, 19% S 3p, 17% Mn 3d and 5% in other orbitals. The lowest empty state itself is 70% Ti 3d, 13% S 3p, 11% Mn 3d and 6% in other orbitals.", "The analysis covers only Mn 3d, Ti 3d and S 3p, so any other shell, such as the s of Mn and Ti, counts among the other orbitals, however large its part."]}], "notes_on_the_results": {"notes": ["Part of Ti 3d lies far down, among the s bands, which pull its lower mark down to −8.4 eV, and can pull its centre too, which comes out at −3.39 eV, so neither is given as a value.", "The remaining notes are on the crystal's structure and ground state.", "Calculated moments can open a gap as narrow as this crystal's in one that is really a metal, as r²SCAN's do in TaSe₂, though a real gap may also be wider."]}, "run_times": {"this_property": ["Our DFT code, r²SCAN+rVV10 single point with density of states (18 atoms, 9×9×9 k-mesh, 17×17×17 k-mesh for the density of states, spin-polarised): 5.3 min on 16 vCPUs (AMD EPYC)."]}}